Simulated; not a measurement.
{"formula": "Mg4ZrPd5", "space_group": "P4/mmm", "property": "plasma frequency and Fermi velocity", "method": {"name": "r²SCAN", "program": "The DFT code and BoltzTraP2 26.3.1", "known_error": "In our tests on 28 metals, its plasma frequencies missed the measured ones by 13% in the median and were mostly too high, most of all in the magnets Fe and FeSn, at 1.7 and 2.6 times the measured."}, "notes": ["BoltzTraP2 interpolated the bands from 3072 irreducible k-points. The sums over the Fermi surface are at 300 K, without spin–orbit coupling. The plasma frequency is Drude's, unscreened. All electrons are taken to have one mean free path λ, which isn't calculated. Correlations that make electrons heavier are left out.", "These are the figures of the magnetic order that is given, and can change much with that order."], "caution": "The crystal's structure or ground state is in some doubt; see the notes after the results.", "structure": {"cell": {"a": 3.11, "c": 16.776}, "sites": [["Mg", "2g", 0, 0, 0.2108], ["Mg", "2g", 0, 0, 0.4039], ["Zr", "1a", 0, 0, 0], ["Pd", "1d", 0.5, 0.5, 0.5], ["Pd", "2h", 0.5, 0.5, 0.1122], ["Pd", "2h", 0.5, 0.5, 0.3077]], "relaxed_in": "r²SCAN", "starting_structure": "a calculated one from the Alexandria database"}, "values": {"plasma_frequency_eV": 5.16, "rms_fermi_velocity_1e5_m_per_s": 6.02, "resistivity_times_mean_free_path_1e-16_ohm_m2": 12.2, "lowest_plasma_frequency_eV": 5.04, "highest_plasma_frequency_eV": 5.22, "resistivity_times_mean_free_path_along_best_axis_1e-16_ohm_m2": 11.0, "resistivity_times_mean_free_path_along_worst_axis_1e-16_ohm_m2": 15.7}, "ground_state": {"method": "r²SCAN", "program": "dft", "energy_above_hull_meV_per_atom": 10, "magnetic_order": "antiferromagnetic", "kind_of_order_is_decided_in_this_method": false}, "notes_on_the_results": {"notes": ["The plasma frequency is 5.22 eV in the ab plane and 5.04 along c, with a root mean square of 5.16. On their own k-mesh, these sums have 0.46 states per eV and atom at the Fermi level.", "The resistivity times λ is 11.0 × 10⁻¹⁶ Ω m² in the ab plane and 15.7 along c, with a harmonic mean of 12.2.", "The remaining notes are on the crystal's structure and ground state.", "The magnetic order is undecided, since the lowest states are too close to rank with confidence. DFT often gives a metal weak moments that the real one lacks, so this one's may not be real."]}, "run_times": {"this_property": ["r²SCAN single point with band energies, 30 runs (20 atoms, 256 k-points, spin-polarised): from 32 s (bands at 42 k-points) to 95 s (bands at 198 k-points) on 16 vCPUs, summing to 33 min.", "BoltzTraP2, band interpolation and Boltzmann transport, 6 runs (20 atoms, 40 bands): from 9 s (42 irreducible k-points) to 2.0 min (3,072 irreducible k-points) on 4 vCPUs, summing to 3.7 min.", "Together these used 8.9 vCPU-hours."]}}